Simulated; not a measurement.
{"formula": "KCeSeS", "space_group": "R3m", "property": "effective masses", "method": {"name": "r²SCAN+rVV10 without spin–orbit coupling or phonons, as the bare bands' conductivity masses, averaged over each edge's carriers at 300 K", "program": "The DFT code and BoltzTraP2 26.3.1"}, "notes": ["A carrier's mass is the harmonic mean over directions.", "The distance to the next band is the least at one k-point, among the states within 0.1 eV of the edge.", "A density-of-states mass is that of one band with both spins which would hold as many carriers.", "The moments are held in their order, which a real crystal may have lost at 300 K. Another order, even of nearly the same energy, can halve or double a heavy mass.", "Values are capped at 50 mₑ. A heavier mass is only rough, and the interpolation's noise can make it far too light.", "Coordinates of k are in the reciprocal axes of the conventional cell.", "The remaining notes are on the crystal's structure and ground state.", "r²SCAN leaves the 4f electron of trivalent Ce at the Fermi level, which can make an insulator a metal. A partly filled 4f shell has several states in r²SCAN, and a calculation can end in one that is up to 0.1 eV per atom above the lowest.", "r²SCAN+rVV10 can choose the wrong magnetic order, or give one to a crystal that really has none."], "caution": "Some of these results are doubtful; see the notes after them.", "structure": {"cell": {"a": 4.253, "c": 22.896}, "sites": [["K", "3a", 0, 0, 0], ["Ce", "3a", 0, 0, 0.1649], ["Se", "3a", 0, 0, 0.572], ["S", "3a", 0, 0, 0.7657]], "relaxed_in": "r²SCAN+rVV10", "starting_structure": "a calculated one from the Alexandria database"}, "values": {"electron_mass_mₑ": 16, "electron_masses_by_direction_mₑ": {"in the ab plane": 12, "along c": "over 50"}, "electron_density_of_states_mass_mₑ": 18, "effective_density_of_conduction_states_at_300_K_per_cm3": 2e+21, "conduction_bottom_at": "near k = (0.26, 0.37, 1)", "distance_to_the_next_conduction_band_of_its_spin_eV": 0.02, "distance_to_the_conduction_bottom_of_the_other_spin_eV": 0.29, "hole_mass_mₑ": 37, "hole_masses_by_direction_mₑ": {"in the ab plane": 25, "along c": "over 50"}, "hole_density_of_states_mass_mₑ": 21, "effective_density_of_valence_states_at_300_K_per_cm3": 2.5e+21, "valence_top_at": "near k = (0.26, 0.37, 1)", "distance_to_the_next_valence_band_of_its_spin_eV": 1.82, "distance_to_the_valence_top_of_the_other_spin_eV": 1.78}, "ground_state": {"method": "r²SCAN+rVV10", "program": "dft", "energy_above_hull_meV_per_atom": 45, "magnetic_order": "ferromagnetic", "kind_of_order_is_decided_in_this_method": false}, "notes_on_the_results": {"notes": ["Electrons, whose edge lies at a point near k = (0.26, 0.37, 1): 11.6 mₑ in the ab plane and 64 along c, with a harmonic mean of 16.0. Their density-of-states mass, that of one band with both spins which would hold as many carriers as all their valleys do, is 18.2 mₑ. At the edge's own wavevector, the next band of its spin lies 0.04 eV higher. Among the states within 0.1 eV of the edge, that vertical distance falls to about 0.02 eV. The other spin's edge lies about 0.29 eV higher.", "Holes, whose edge lies at a point near k = (0.26, 0.37, 1): 25.0 mₑ in the ab plane and 5800 along c, with a harmonic mean of 37.4. Their density-of-states mass, that of one band with both spins which would hold as many carriers as all their valleys do, is 21.2 mₑ. At the edge's own wavevector, the next band of its spin lies 2.36 eV lower. Among the states within 0.1 eV of the edge, that vertical distance falls to about 1.82 eV. The other spin's edge lies about 1.78 eV lower.", "HSE06 puts the conduction bottom at zone-boundary point k = (0, 0.5, 1), so the electrons' masses may differ from these.", "HSE06 puts the valence top near k = (0.33, 0.33, 0), so the holes' masses may differ from these.", "The gap of these bands, 0.91 eV, is well under HSE06's, 3.15, so their edges may be other states than the real ones, or have other shapes.", "The conduction band may be cerium's 4f, which r²SCAN misplaces.", "The remaining notes are on the crystal's structure and ground state.", "The magnetic order is undecided, since the lowest states are too close to rank with confidence.", "Beside the open 4f shell of trivalent Ce, the gap in r²SCAN+rVV10 usually opens at the 4f levels, and one of this size was typically a third of HSE06's in our tests."], "on_the_method": {"known_error": "We have no test on magnets or on bands as narrow as its electrons' and holes', whose masses depend strongly on the functional, and whose real carriers often hop as small polarons."}}, "run_times": {"this_property": ["r²SCAN+rVV10 single point with band energies, 2 runs (4 atoms, 392 k-points, spin-polarised): 77 s (bands at 58 k-points) and 77 s (bands at 1 k-point) on 4 vCPUs (Intel Xeon).", "r²SCAN+rVV10 single point with band energies, 4 runs (4 atoms, 392 k-points, spin-polarised): from 29 s to 44 s (both of those: bands at 320 k-points) on 16 vCPUs (Intel Xeon), summing to 2.5 min.", "BoltzTraP2, band interpolation and Boltzmann transport (4 atoms, 6 bands, 454 irreducible k-points): 8 s on 4 vCPUs (Intel Xeon).", "Together these used 50 vCPU-minutes."]}}